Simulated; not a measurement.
{"formula": "PdPt2AuO6", "space_group": "Cmmm", "property": "Mössbauer parameters", "of": {"nucleus": "197Au"}, "method": {"name": "r²SCAN", "program": "dft", "known_error": "Those of linear gold(I) were 11 to 38% too small, and those of square-planar gold(III) up to 1.9 mm/s off, most of all where the measured one is near zero. These runs use the DFT code's usual PAW data, as the ground state did."}, "notes": ["The hyperfine field rests on the calculated magnetic order, leaves out its orbital and dipolar parts, which can be as large, and isn't given as a value. It has hardly been tested at this nucleus, and may be several times off.", "Spin–orbit coupling is left out, which can move the gradients at and beside Pt and Au. In our tests it moved some heavy elements' by next to nothing, and Bi's in Bi₂Se₃ by over half.", "The gradients are those of the magnetic state, whose order, uneven filling of the orbitals or slight distortion can give a site a gradient or an asymmetry that the structure's symmetry forbids.", "The line was fitted to shifts from −1.47 to +2.45 mm/s, so one outside that range may be further off.", "The remaining notes are on the crystal's structure and ground state.", "Without a U, r²SCAN can turn an insulating oxide or halide with moments into a metal.", "r²SCAN can give a metal moments that are too large, or that the real one lacks, and can choose the wrong order."], "caution": "The crystal's structure or ground state is in some doubt; see the notes after the results.", "values": {"sites": {"Au": {"isomer_shift_mm_per_s": null, "quadrupole_splitting_mm_per_s": -2.99, "Vzz_1e21_V_per_m2": -25.9, "asymmetry": 0.75, "Vzz_axis": "along a", "contact_hyperfine_field_T": null}}}, "structure": {"cell": {"a": 7.271, "b": 10.331, "c": 3.132}, "sites": [["Pd", "2a", 0, 0, 0], ["Pt", "4f", 0.25, 0.25, 0.5], ["Au", "2b", 0.5, 0, 0], ["O", "4j", 0, 0.3397, 0.5], ["O", "8p", 0.1996, 0.1322, 0]], "relaxed_in": "r²SCAN", "starting_structure": "a calculated one from the Open Quantum Materials Database"}, "ground_state": {"method": "r²SCAN", "program": "dft", "energy_above_hull_meV_per_atom": 60, "magnetic_order": "antiferromagnetic"}, "notes_on_the_results": {"notes": ["The parameters are for atoms at rest. Velocities are for the γ ray of 77.3 keV. The splitting has the sign of eQVzz, for the ground level's tabulated quadrupole moment Q of +547 mb (Stone, IAEA, INDC(NDS)-0833, 2021).", "At Au the isomer shift comes out as −4.55 mm/s.", "At Au the calculation gives a contact hyperfine field of size 80.1 T.", "By Löwdin's projections in the DFT code, Au's d orbitals hold 9.39 electrons, and dxy + dx²−y² − (dxz + dyz)/2 − dz² is −0.46, with z along the axis of Vzz. These counts move charge from anions to cations, so they compare only between sites with like neighbours, and to about 0.03 electron. A positive imbalance makes Vzz more positive, but uneven p orbitals, which aren't counted, often outweigh it.", "The isomer shift is against a source in Pt, from the density at the nucleus by a straight line that is fitted to the measured shifts of 12 sites. It misses those by nearly a fifth of their range, so the shift isn't given as a value.", "The remaining notes are on the crystal's structure and ground state.", "In its magnetic order, a distortion shifts atoms by up to 0.01 Å, which is averaged out in the structure that is given."]}, "run_times": {"this_property": ["r²SCAN single point with electric field gradients (40 atoms, 240 k-points, spin-polarised): 11 min on 16 vCPUs (Intel Xeon).", "r²SCAN single point with electric field gradients on a coarser k-mesh as a check (40 atoms, 144 k-points, spin-polarised): 4.5 min on 16 vCPUs (Intel Xeon).", "r²SCAN single point (40 atoms, 192 k-points, spin-polarised): 91 s on 16 vCPUs (AMD EPYC).", "Together these used 4.5 vCPU-hours."]}}